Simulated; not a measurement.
{"formula": "AgInSiSe4", "space_group": "I-4", "property": "band gap", "method": {"name": "HSE06, without phonons or spin–orbit coupling, but for the values that name the coupling", "program": "dft", "known_error": "In our tests on 80 compounds of Cu or Ag, HSE06 missed the measured gap by 0.35 eV on average, and was usually too narrow."}, "notes": ["Coordinates of k are in the reciprocal axes of the conventional cell."], "values": {"band_gap_eV": 2.36, "gap_type": "indirect", "valence_top_at": "zone-boundary point k = (0.5, 0.5, 0)", "conduction_bottom_at": "Γ", "least_direct_gap_eV": 2.47, "least_direct_gap_at": "Γ", "band_gap_with_spin_orbit_eV": 2.35}, "structure": {"cell": {"a": 6.045, "c": 10.284}, "sites": [["Ag", "2a", 0, 0, 0], ["In", "2b", 0, 0, 0.5], ["Si", "2c", 0, 0.5, 0.25], ["Se", "8g", 0.234, 0.2617, 0.3536]], "relaxed_in": "r²SCAN+rVV10", "starting_structure": "a calculated one from the Alexandria database"}, "ground_state": {"method": "r²SCAN+rVV10", "program": "dft", "energy_above_hull_meV_per_atom": 12, "band_gap_eV": 1.79, "magnetic_order": "none"}, "notes_on_the_results": {"notes": ["The gap with spin–orbit coupling is HSE06's, less the 0.01 eV that the coupling takes from the gap in r²SCAN on this structure."]}, "run_times": {"this_property": ["HSE06 single point (7 atoms, 4×4×4 k-mesh): 20 s on 16 vCPUs (AMD EPYC).", "r²SCAN single point, 2 runs (7 atoms): 11 s (4×4×4 k-mesh) and 15 s (6×6×6 k-mesh) on 4 vCPUs (AMD EPYC).", "r²SCAN single point with band energies, 2 runs (7 atoms, 4×4×4 k-mesh): 10 s (bands at 8 k-points) and 20 s (bands at 62 k-points) on 4 vCPUs (AMD EPYC).", "r²SCAN+SOC single point with band energies (7 atoms, 4×4×4 k-mesh, with a search for the band edges over many further k-points): 20 s on 16 vCPUs (AMD EPYC).", "Together these used 14 vCPU-minutes.", "Of these, the runs added for a study of the band edges with spin–orbit coupling (methods run: r²SCAN, r²SCAN+SOC) used 9.1 vCPU-minutes.", "A calculation may also rest on runs that weren't added for it."]}}